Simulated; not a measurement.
{"formula": "Au8In2Sb", "space_group": "P-1", "property": "orbital make-up of the electronic states", "method": {"name": "r²SCAN, with Löwdin's projections of the states", "program": "our DFT code", "known_error": "In our tests on 61 crystals, our DFT code and VASP agreed within 0.05 eV on a centre and 1 point on a share nine times in ten, but another choice of orbitals often changes a share by 10 to 60% of itself, and typically moves a centre by 0.1 eV, or by 0.3 for an early metal's d and 0.7 for a metal's p."}, "notes": ["Our DFT code projects the states on free atoms' orbitals, made orthogonal by Löwdin's method, and our own script averages over energy, so counts and shares are approximate.", "A shell's centre is the mean energy of the middle 80% of its filled states, over all its element's atoms, and its marks are the means around their 10% and 90% points. Its count includes its share of the bonds, so a formally empty shell has one too.", "Energies are from the Fermi level, and states are counted down to −12 eV, or −17 for In 5s, In 5p, Sb 5s and Sb 5p. A shell may have gaps between its marks, so its centre is a mean and needn't be a level. Weight in a distant band can pull a mark far out, and the centre too.", "Densities of states are of both spins, and are converged to about 5%, except beside narrow peaks and in dips. Those at the Fermi level are averaged over about 0.1 eV, so beside a steep edge they take in its tail.", "The rest of the states lies in shells that aren't named, such as most elements' outer s, or in no orbital, as between the atoms. Most metals' empty p shells aren't projected on, so their neighbours' counts and shares take in part of that weight.", "These states are calculated without spin–orbit coupling, which would split Au 5d, In 5p and Sb 5p."], "caution": "The crystal's structure or ground state is in some doubt; see the notes after the results.", "structure": {"cell": {"a": 4.799, "b": 6.201, "c": 9.431, "alpha": 122.68, "beta": 74.97, "gamma": 104.92}, "sites": [["Au", "2i", 0.1088, 0.5787, 0.1701], ["Au", "2i", 0.199, 0.1395, 0.3682], ["Au", "2i", 0.3348, 0.1456, 0.7565], ["Au", "2i", 0.447, 0.7066, 0.8983], ["In", "2i", 0.3218, 0.6526, 0.4548], ["Sb", "1a", 0, 0, 0]], "relaxed_in": "r²SCAN", "starting_structure": "a calculated one from the Alexandria database"}, "values": {"filled_shells": {"Au 5d": {"electrons_per_atom": 9.7, "centre_eV": -4.41, "lower_mark_eV": -6.1, "upper_mark_eV": -2.8}, "In 5s": {"electrons_per_atom": 1.3, "centre_eV": -5.88, "lower_mark_eV": -8.6, "upper_mark_eV": -1.1}, "In 5p": {"electrons_per_atom": 2.1, "centre_eV": -3.81, "lower_mark_eV": -7.3, "upper_mark_eV": -0.6}, "Sb 5s": {"electrons_per_atom": 1.8, "centre_eV": -9.46, "lower_mark_eV": -11.2, "upper_mark_eV": -2.2}, "Sb 5p": {"electrons_per_atom": 3.5, "centre_eV": -3.9, "lower_mark_eV": -7.0, "upper_mark_eV": -0.6}}, "states_at_the_fermi_level_per_eV_per_atom": 0.3, "mean_states_per_eV_per_atom_in_ranges_from_the_fermi_level": {"−1.5 to 0 eV": 0.36, "−0.3 to 0 eV": 0.32, "0 to 0.3 eV": 0.3, "0 to 1.5 eV": 0.29}, "shares_at_the_fermi_level_percent": {"Au 5d": 20, "In 5p": 18, "Sb 5p": 16, "In 5s": 7, "Sb 5s": 2, "the rest": 36}, "states_at_the_fermi_level_per_eV_per_atom_of_its_element": {"Au 5d": 0.082, "In 5s": 0.12, "In 5p": 0.3, "Sb 5s": 0.068, "Sb 5p": 0.53}}, "ground_state": {"method": "r²SCAN", "program": "our DFT code", "energy_above_hull_meV_per_atom": 52, "magnetic_order": "none"}, "notes_on_the_results": {"notes": ["Within 1.5 eV of the Fermi level the density of states, per eV and atom and averaged over about 0.1 eV, is highest (0.41) at the lower end of that range. Within 1.5 eV of the Fermi level it is lowest (0.24) at +1.05 eV.", "The remaining notes are on the crystal's structure and ground state.", "The crystal's relaxation moved far from the starting structure."]}, "run_times": {"this_property": ["Our DFT code, r²SCAN single point with density of states (11 atoms, 240 k-points, 1,386-point k-mesh for the density of states): 72 s on 16 vCPUs (AMD EPYC)."]}}